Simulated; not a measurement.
{"formula": "ZrRu", "space_group": "Pm-3m", "property": "plasma frequency and Fermi velocity", "method": {"name": "r²SCAN", "program": "The DFT code and BoltzTraP2 26.3.1", "known_error": "In our tests on 28 metals, its plasma frequencies missed the measured ones by 13% in the median and were mostly too high, most of all in the magnets Fe and FeSn, at 1.7 and 2.6 times the measured."}, "notes": ["BoltzTraP2 interpolated the bands from 204 irreducible k-points. The sums over the Fermi surface are at 300 K, without spin–orbit coupling. The plasma frequency is Drude's, unscreened. All electrons are taken to have one mean free path λ, which isn't calculated. Correlations that make electrons heavier are left out."], "structure": {"cell": {"a": 3.259}, "sites": [["Zr", "1a", 0, 0, 0], ["Ru", "1b", 0.5, 0.5, 0.5]], "relaxed_in": "r²SCAN", "starting_structure": "a measured one from the Crystallography Open Database"}, "values": {"plasma_frequency_eV": 4.85, "rms_fermi_velocity_1e5_m_per_s": 8.11, "resistivity_times_mean_free_path_1e-16_ohm_m2": 17.4}, "ground_state": {"method": "r²SCAN", "program": "dft", "energy_above_hull_meV_per_atom": 0, "magnetic_order": "none"}, "run_times": {"this_property": ["r²SCAN single point with band energies, 3 runs (2 atoms, 1,372 k-points): from 2 s (bands at 85 k-points) to 2 s (bands at 320 k-points) on 4 vCPUs, summing to 6 s.", "BoltzTraP2, band interpolation and Boltzmann transport, 2 runs (2 atoms, 4 bands): 7 s (204 irreducible k-points) and 8 s (85 irreducible k-points) on 4 vCPUs (Intel Xeon).", "Together these used 84 vCPU-seconds."]}}